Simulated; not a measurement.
{"formula": "Cu10Co4MnSn5S20", "space_group": "I-4", "property": "electric field gradients and quadrupole couplings", "method": {"name": "r²SCAN", "program": "dft", "known_error": "In our tests on 74 crystals, none a known magnet or with a U, 83 quadrupole couplings lay typically 10% from the measured ones, but small ones can be far off, and in four salts with nearly degenerate d orbitals Fe's Mössbauer splittings were mostly 1.6 to 3 times too large."}, "notes": ["The gradients are for atoms at rest. Vzz is the tensor's principal value of largest size. A coupling is the size of eQVzz/h, for the isotope's tabulated quadrupole moment Q (Stone, IAEA, INDC(NDS)-0833, 2021). A site's number counts its element's sites in the structure's order.", "Spin–orbit coupling is left out, which can move the gradients at and beside Sn. In our tests it moved some heavy elements' by next to nothing, and Bi's in Bi₂Se₃ by over half.", "The gradients are those of the magnetic state, whose order, uneven filling of the orbitals or slight distortion can give a site a gradient or an asymmetry that the structure's symmetry forbids. Where it makes a site's atoms differ, the largest is given. An NQR line leaves out the hyperfine field of that order, which would split it.", "The remaining notes are on the crystal's structure and ground state.", "r²SCAN can choose the wrong magnetic order, or give one to a crystal that really has none."], "caution": "Some of these results are doubtful; see the notes after them.", "values": {"sites": {"Cu1": {"Vzz_1e21_V_per_m2": -1.18, "asymmetry": 0.0, "Vzz_axis": "along c", "isotope": "63Cu", "quadrupole_coupling_size_MHz": 6.3, "highest_NQR_line_MHz": 3.15}, "Cu2": {"Vzz_1e21_V_per_m2": 0.67, "asymmetry": 0.0, "Vzz_axis": "along c", "isotope": "63Cu", "quadrupole_coupling_size_MHz": 3.58, "highest_NQR_line_MHz": 1.79}, "Cu3": {"Vzz_1e21_V_per_m2": 0.38, "asymmetry": 0.02, "Vzz_axis": "along c", "isotope": "63Cu", "quadrupole_coupling_size_MHz": 2.0, "highest_NQR_line_MHz": 1.0}, "Cu4": {"Vzz_1e21_V_per_m2": 0.38, "asymmetry": 0.36, "Vzz_axis": "along c", "isotope": "63Cu", "quadrupole_coupling_size_MHz": 2.04, "highest_NQR_line_MHz": 1.04}, "Cu5": {"Vzz_1e21_V_per_m2": -0.9, "asymmetry": 0.84, "Vzz_axis": "at right angles to c", "isotope": "63Cu", "quadrupole_coupling_size_MHz": 4.79, "highest_NQR_line_MHz": 2.66}, "Cu6": {"Vzz_1e21_V_per_m2": 0.67, "asymmetry": 0.06, "Vzz_axis": "along c", "isotope": "63Cu", "quadrupole_coupling_size_MHz": 3.55, "highest_NQR_line_MHz": 1.78}, "Co1": {"Vzz_1e21_V_per_m2": -0.58, "asymmetry": 0.15, "isotope": "59Co", "quadrupole_coupling_size_MHz": 5.88, "highest_NQR_line_MHz": 1.26}, "Co2": {"Vzz_1e21_V_per_m2": -0.57, "asymmetry": 0.01, "isotope": "59Co", "quadrupole_coupling_size_MHz": 5.78, "highest_NQR_line_MHz": 1.24}, "Mn": {"Vzz_1e21_V_per_m2": -0.88, "asymmetry": 0.0, "isotope": "55Mn", "quadrupole_coupling_size_MHz": 7.02, "highest_NQR_line_MHz": 2.11}, "Sn1": {"Vzz_1e21_V_per_m2": -0.24, "asymmetry": 0.0}, "Sn2": {"Vzz_1e21_V_per_m2": -0.23, "asymmetry": 0.55}, "Sn3": {"Vzz_1e21_V_per_m2": 1.34, "asymmetry": 0.21}, "S1": {"Vzz_1e21_V_per_m2": 11.1, "asymmetry": 0.15, "isotope": "33S", "quadrupole_coupling_size_MHz": 18.7, "highest_NQR_line_MHz": 9.36}, "S2": {"Vzz_1e21_V_per_m2": 10.6, "asymmetry": 0.1, "isotope": "33S", "quadrupole_coupling_size_MHz": 17.8, "highest_NQR_line_MHz": 8.94}, "S3": {"Vzz_1e21_V_per_m2": 10.6, "asymmetry": 0.1, "isotope": "33S", "quadrupole_coupling_size_MHz": 17.8, "highest_NQR_line_MHz": 8.93}, "S4": {"Vzz_1e21_V_per_m2": 10.6, "asymmetry": 0.11, "isotope": "33S", "quadrupole_coupling_size_MHz": 17.8, "highest_NQR_line_MHz": 8.93}, "S5": {"Vzz_1e21_V_per_m2": 10.9, "asymmetry": 0.13, "isotope": "33S", "quadrupole_coupling_size_MHz": 18.3, "highest_NQR_line_MHz": 9.19}}}, "structure": {"cell": {"a": 5.385, "c": 54.029}, "sites": [["Cu", "2a", 0, 0, 0], ["Cu", "2c", 0, 0.5, 0.25], ["Cu", "4e", 0, 0, 0.2003], ["Cu", "4e", 0, 0, 0.3987], ["Cu", "4f", 0, 0.5, 0.0515], ["Cu", "4f", 0, 0.5, 0.6507], ["Co", "4e", 0, 0, 0.101], ["Co", "4e", 0, 0, 0.2996], ["Mn", "2b", 0, 0, 0.5], ["Sn", "2d", 0, 0.5, 0.75], ["Sn", "4f", 0, 0.5, 0.1507], ["Sn", "4f", 0, 0.5, 0.5514], ["S", "8g", 0.2309, 0.2535, 0.0254], ["S", "8g", 0.2371, 0.7391, 0.2761], ["S", "8g", 0.2369, 0.7392, 0.6768], ["S", "8g", 0.2367, 0.7397, 0.8754], ["S", "8g", 0.2384, 0.7383, 0.0776]], "relaxed_in": "r²SCAN", "starting_structure": "a calculated one from the Materials Project"}, "ground_state": {"method": "r²SCAN", "program": "dft", "energy_above_hull_meV_per_atom": 0, "magnetic_order": "antiferromagnetic"}, "notes_on_the_results": {"notes": ["By Löwdin's projections, Cu1's d orbitals hold 9.79 electrons, and dxy + dx²−y² − (dxz + dyz)/2 − dz² is 0.00, with z along the axis of Vzz; Cu2's d orbitals hold 9.77 electrons, and dxy + dx²−y² − (dxz + dyz)/2 − dz² is +0.02, with z along the axis of Vzz; Cu5's d orbitals hold 9.78 electrons, and dxy + dx²−y² − (dxz + dyz)/2 − dz² is −0.01, with z along the axis of Vzz. These counts move charge from anions to cations, so they compare only between sites with like neighbours, and to about 0.03 electron. A positive imbalance makes Vzz more positive, but uneven p orbitals, which aren't counted, often outweigh it.", "Where the asymmetry is near 1, Vzz's sign and axis say little.", "The remaining notes are on the crystal's structure and ground state.", "Without a U, the gap in r²SCAN of a compound with moments on an open d shell can be several times too narrow."]}, "run_times": {"this_property": ["r²SCAN single point with electric field gradients (80 atoms, 50 k-points, spin-polarised): 25 min on 16 vCPUs (AMD EPYC).", "r²SCAN single point (80 atoms, 50 k-points, spin-polarised): 32 min on 16 vCPUs (AMD EPYC).", "Together these used 15 vCPU-hours."]}}